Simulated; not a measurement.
{"material": "amorphous InGaZnO₄", "defect": "Si in place of O", "method": "These results are calculated by density functional theory, in the hybrid HSE06 unless a key names another functional. The film is modelled by 6 periodic cells, with no surface, which were chosen from 8 for a low energy and a wide gap. First the learned potential PET-MAD-S 1.6 quenched them from the melt at about 60 K/ps, with springs to keep hot anions from pairing. r²SCAN then aged each by keeping whichever of over 100 local disturbances lowered it, and r²SCAN+rVV10 relaxed it to zero stress. Plain r²SCAN then relaxed its atoms once more. Each site is a random O atom of a cell. The film only relaxes about the defect, and isn't melted or annealed with it, so an impurity that was there during growth may be bonded otherwise. Our plane-wave PAW DFT code relaxed each charge at fixed volume and spin, first in r²SCAN (500 eV) from distorted starts and from the neighbouring charges' structures, and then in HSE06 (450 eV) from the best of those, at the k-point (¼, ¼, ¼), with Γ too for the band edges. Spin–orbit coupling and zero-point motion are left out. Charged cells have Kumagai and Oba's correction, and vertical levels that of Gake et al., both in our own code, with the film's dielectric constants from perturbation theory in r²SCAN, at Γ in one to three of its cells. A carrier that is trapped away from the defect gets a point charge of its own, even in a neutral cell. Where such a neutral has one pair and no spin, the defect's point charge is shifted by the dipole of the ions' moves. With a distant carrier the correction is rough, and can be off by more than the error stated below.", "known_error": "In our tests, mostly on vacancies, H and main-group guests in oxides and nitrides, a site's thermodynamic level in HSE06 moved by 0.05 eV in VASP at the same structures (root mean square), by 0.2 in a cell four times as large, and by 0.2 with 60% more starts, which moved a mean of six sites by 0.1. Most hardly moved, and a few by 1 eV or more. Those starts moved HSE06's vertical levels by 0.4 eV, and formation energies in both HSE06 and r²SCAN by 0.2, apart from two sites in Si₃N₄. Where we compared them, HSE06's gaps of such cells lay from about 1.5 eV under measured ones (SiO₂ and AlN) to about 1 over (Nb₂O₅), so whether a level near an edge is in a real film's gap isn't settled.", "check_against_measurements": "In HSE06, eleven vertical levels in amorphous oxides were 0.9 eV from measured absorption, photoemission and detrapping energies (root mean square), which misses our bar of 0.6, though an absorption also has the attraction that these leave out. The error in a change was 1.2 eV, against 2.1 for predicting none. HSE06's thermodynamic levels in two silicate glasses failed against redox potentials in melts: under 80% of pairs were in order, and changes were worse than predicting none. A melt compensates each charge and these cells don't, and the errors follow the defect's charge, by about 1 eV for each unit.", "definitions": "A level is the Fermi level at which two relaxed charges are equal in energy, whatever barrier lies between them. A vertical level keeps the atoms of its first charge, and has no attraction between electron and hole. Each method's edges are its own highest filled and lowest empty levels of the same cell with nothing added. They can be tail states, and they and the film's own traps can lie on the miscoordinated atoms that a fast quench leaves. U is the level at which a charge gains an electron less that at which it loses one. It is given only at sites where every carrier is on or beside the defect, so its mean needn't be the difference of the mean levels. A carrier counts as spread if under about half of it lies in a sphere of 15 atoms' volume. So small a cell can't hold a shallow, hydrogen-like state. A state with no unpaired electron is spin-restricted. Each method has its own state of each charge, which is the lowest that it found before any correction, except that one with a spread carrier has to be 0.7 eV lower to count, and one with a carrier trapped elsewhere 0.5 eV. Charges that weren't tried can be lower, as the film itself can trap further carriers. A bond is any contact within 0.45 Å of the covalent radii's sum that no third atom bridges at over 80°. But two cations, or two anions, that have two N or O neighbours in common count as bonded only if they share a filled orbital near the gap. Formation energies have the Fermi level at the method's own valence edge, and exchange atoms with Si and O₂ molecules. They leave out what the glass itself gained, where undoing the defect shows a gain. An atom's spin or share is that in its Voronoi cell. Where a state lists contacts between the film's cations, two that have an N or O neighbour in common appear only if they share a filled orbital near the gap. A real bond can be missing from that list.", "charges_tried": ["+2", "+1", "0", "−1", "−2"], "site": "4 of 6", "place_angstrom": [5.65, 6.68, 0.85], "bonds_of_the_O_that_was_there_in_r2scan": "Zn at 1.94, In at 2.18, In at 2.18, Zn at 2.26 Å", "the_host_cells_atoms_by_number_of_bonds_in_r2scan": {"Ga": {"4": 9, "5": 5, "6": 1}, "In": {"5": 5, "6": 10}, "O": {"3": 24, "4": 36}, "Zn": {"4": 11, "5": 4}}, "structure_before_relaxing_made_from_the_r2scan_host": {"lattice_angstrom": [[10.903, -0.011, -0.027], [-0.012, 10.698, -0.102], [-0.027, -0.1, 10.955]], "positions_angstrom": {"Ga1": [5.69, 5.49, 4.15], "Ga2": [9.83, 1.01, 4.79], "Ga3": [9.52, 4.23, 11.1], "Ga4": [4.11, -0.54, 3.29], "Ga5": [3.78, 9.61, 0.17], "Ga6": [2.34, 6.7, 9.95], "Ga7": [9.78, 8.36, 5.24], "Ga8": [8.16, 7.44, -0.08], "Ga9": [10.02, 4.22, 5.88], "Ga10": [1.46, 1.82, 6.13], "Ga11": [1.55, 4.39, 7.52], "Ga12": [-0.01, 6.71, 0.47], "Ga13": [7.14, 2.9, 5.71], "Ga14": [5.01, 8.21, 5.47], "Ga15": [5.27, 1.11, 8.09], "In16": [8.59, 1.51, 8.51], "In17": [2.72, 9.09, 8.07], "In18": [6.26, 4.55, 12.26], "In19": [7.21, 10.22, 10.59], "In20": [3.75, 6.66, 1.92], "In21": [1.58, 0.93, 1.96], "In22": [7.14, 10.53, 5.3], "In23": [9.68, 1.56, 0.81], "In24": [7.26, 4.57, 8.95], "In25": [11.16, 9.44, 10.3], "In26": [0.88, 8.36, 2.6], "In27": [9.12, 5.59, 3.28], "In28": [4.13, 5.8, 7.1], "In29": [4.2, 4.17, -1.23], "In30": [3.87, 2.98, 3.33], "O31": [9.85, 7.59, 10.16], "O32": [3.21, 2.49, 10.66], "O33": [10.76, 5.06, 7.33], "O34": [8.02, 0.63, 1.49], "O35": [9.54, 3.87, 1.92], "O36": [7.96, 1.67, 4.49], "O37": [6.08, 3.6, 10.45], "O38": [9.01, 0.54, 6.68], "O39": [3.69, 0.23, 8.37], "O40": [5.23, 7.38, 3.78], "O41": [9.3, 10.7, 9.89], "O42": [10.69, 9.85, 1.39], "O43": [1.63, 2.57, 7.81], "O44": [3.7, 7.79, 6.78], "O45": [4.45, 4.93, 2.85], "O46": [3.91, 9.66, 4.97], "O47": [2.21, 10.51, 0.02], "O48": [7.72, 8.63, 1.25], "O49": [5.56, 3.63, 4.93], "O50": [2.52, 4.99, 6.0], "O51": [9.61, 8.48, 7.1], "O52": [2.04, 9.99, 3.12], "O53": [8.32, 4.37, 5.25], "O54": [5.74, 2.71, 2.07], "O55": [2.07, 6.73, 3.03], "O56": [0.3, 5.04, -0.19], "O57": [-0.04, 4.95, 4.36], "O58": [3.71, 8.11, 9.82], "O59": [3.05, 5.4, 11.16], "O60": [10.59, 1.43, 3.07], "O61": [8.25, 6.23, 7.98], "O62": [0.65, 8.06, 4.85], "O63": [8.11, 5.48, 10.88], "O64": [6.79, 0.59, 8.94], "O65": [1.24, 7.59, 8.7], "O66": [0.68, 2.01, 0.3], "O67": [3.73, 1.06, 2.41], "O68": [1.96, 3.17, 2.44], "O69": [5.79, 6.15, 5.9], "O70": [6.55, 8.85, 6.33], "O71": [7.79, 3.18, 7.49], "O72": [5.41, 5.67, 8.77], "O73": [10.7, 2.55, 5.58], "O74": [2.7, 5.26, 8.66], "O75": [1.02, 10.36, 8.58], "O76": [4.71, 2.93, 8.02], "O77": [8.9, 2.84, 10.13], "O78": [7.13, 5.43, 2.98], "O79": [0.73, 0.15, 5.84], "O80": [7.06, 8.27, 9.62], "O81": [9.15, 9.87, 4.26], "O82": [2.93, 2.13, 5.09], "O83": [6.08, 10.27, 3.39], "O84": [8.66, 7.05, 4.75], "O85": [10.09, 7.01, 2.05], "O86": [5.94, 1.32, 6.31], "O87": [4.17, 8.82, 1.79], "O88": [1.47, 7.77, 0.44], "O89": [5.23, 10.69, 0.02], "Zn90": [7.69, 8.19, 7.76], "Zn91": [10.29, 6.86, 8.16], "Zn92": [1.55, 6.1, 4.72], "Zn93": [0.2, 3.35, 3.21], "Zn94": [1.78, 3.77, 0.58], "Zn95": [10.51, 10.23, 7.29], "Zn96": [5.43, 7.18, 9.97], "Zn97": [4.33, 2.7, 6.2], "Zn98": [8.96, 9.74, 2.29], "Zn99": [1.98, 9.57, 5.04], "Zn100": [7.74, 6.07, 6.13], "Zn101": [6.83, 1.35, 2.84], "Zn102": [2.18, 1.23, 9.48], "Zn103": [4.72, 1.74, 0.7], "Zn104": [6.16, 8.3, 2.34], "Si105": [5.65, 6.68, 0.85]}}, "gap_in_hse06_ev": 2.78, "gap_in_r2scan_ev": 1.63, "levels": [{"charges": "+2/+1", "above_valence_edge_in_hse06_ev": null, "below_conduction_edge_in_hse06_ev": null, "notes_on_hse06": ["Here there is no value, as our model of point charges can't reliably place the carriers of charge +2."]}, {"charges": "+1/0", "above_valence_edge_in_hse06_ev": 3.12, "below_conduction_edge_in_hse06_ev": -0.33, "notes_on_hse06": ["Here it lies above the conduction edge, so charge 0 is at best metastable.", "Here a carrier lies mainly on the film's atoms beyond the defect's first neighbours at charge +1 and 0, in a trap that the film has anyway or that the defect made."]}, {"charges": "0/−1", "above_valence_edge_in_hse06_ev": null, "below_conduction_edge_in_hse06_ev": null, "notes_on_hse06": ["Here there is no value, as a carrier is spread over the cell at charge −1."]}, {"charges": "−1/−2", "above_valence_edge_in_hse06_ev": null, "below_conduction_edge_in_hse06_ev": null, "notes_on_hse06": ["Here there is no value, as a carrier is spread over the cell at charge −1 and −2."]}, {"charges": "+2/0", "above_valence_edge_in_hse06_ev": null, "below_conduction_edge_in_hse06_ev": null, "notes_on_hse06": ["Here there is no value, as our model of point charges can't reliably place the carriers of charge +2."]}], "states_in_hse06": [{"charge": "+2", "unpaired_electrons": 0, "carriers": "some trapped elsewhere in the film", "lowest_of_the_charges_tried_at_fermi_levels": "unknown, as one charge has no reliable energy", "bonds_of_the_added_Si": "O at 1.63, O at 1.65, O at 1.66, In at 2.65 Å", "new_bonds_between_anions": ["O40–Si105 at 1.63 Å", "O48–Si105 at 1.66 Å", "O87–Si105 at 1.65 Å"], "shortest_new_or_shortened_unbridged_contacts_between_the_films_cations": ["In17–Zn99 at 2.53 Å"], "trapped_pairs": [{"what": "a pair of electrons", "mainly_on": [{"atom": "In17", "share": 0.28, "from_the_added_atom_angstrom": 7.2, "bonds": "O at 2.12, O at 2.16, O at 2.27, O at 2.48, Zn at 2.53 Å"}, {"atom": "Zn99", "share": 0.18, "from_the_added_atom_angstrom": 6.1, "bonds": "O at 1.95, O at 1.98, O at 2.03, In at 2.53 Å"}]}], "other_minima": [{"uncorrected_energy_over_this_in_hse06_ev": 0.29, "unpaired_electrons": 0}, {"uncorrected_energy_over_this_in_hse06_ev": 0.99, "unpaired_electrons": 0, "carriers": "some spread over the cell"}, {"uncorrected_energy_over_this_in_hse06_ev": 1.03, "unpaired_electrons": 0}], "unpaired_electrons_tried_in_either_method": [0, 2], "starts": {"HSE06": 5, "r²SCAN": 18}, "largest_force_ev_per_angstrom": 0.024, "relaxed_positions_of_atoms_that_moved_over_0.15_angstrom": {"Ga1": [5.83, 4.95, 4.17], "Ga2": [10.59, 0.23, 4.19], "Ga3": [9.54, 3.94, 10.55], "Ga4": [4.14, 0.49, 4.87], "Ga5": [3.73, 9.74, -0.32], "Ga7": [10.0, 8.16, 5.35], "Ga8": [8.1, 7.19, -0.99], "Ga9": [9.89, 4.8, 5.69], "Ga10": [1.2, 1.95, 6.29], "Ga11": [1.42, 4.49, 7.42], "Ga12": [-0.43, 6.55, 0.45], "Ga14": [5.05, 8.98, 6.09], "Ga15": [4.8, 1.03, 8.23], "In16": [7.95, 1.53, 8.78], "In17": [2.27, 9.48, 7.65], "In18": [6.94, 4.07, 12.09], "In19": [7.04, 10.06, 10.83], "In20": [3.97, 6.46, 1.72], "In22": [7.54, 10.52, 5.23], "In23": [9.68, 1.18, 0.96], "In24": [7.13, 4.4, 8.41], "In25": [11.34, 9.24, 10.34], "In26": [1.11, 8.4, 2.33], "In27": [8.7, 6.17, 3.2], "In28": [4.0, 6.05, 6.87], "In30": [4.04, 2.9, 2.93], "O31": [9.86, 7.63, 9.95], "O33": [10.85, 5.52, 7.13], "O34": [7.97, 0.14, 1.83], "O35": [8.77, 3.07, 0.92], "O36": [8.09, 1.7, 4.61], "O37": [6.14, 3.61, 10.2], "O38": [8.35, 0.13, 7.28], "O39": [3.52, -0.11, 9.13], "O40": [5.38, 8.03, 2.37], "O41": [8.81, 10.91, 10.03], "O42": [10.57, 9.9, 1.22], "O43": [1.33, 2.72, 7.97], "O44": [4.26, 8.02, 7.43], "O45": [4.41, 4.91, 3.05], "O46": [3.94, 9.29, 4.64], "O47": [2.22, 9.96, 0.69], "O48": [7.61, 8.23, 0.78], "O49": [5.45, 3.22, 4.92], "O50": [2.62, 4.86, 5.9], "O51": [9.79, 8.58, 7.14], "O52": [1.26, 10.12, 3.52], "O53": [8.13, 4.43, 6.09], "O54": [5.8, 2.51, 1.83], "O55": [2.43, 6.96, 2.96], "O56": [0.25, 4.86, -0.01], "O57": [-0.39, 5.11, 3.9], "O58": [3.91, 7.8, 10.41], "O59": [3.08, 5.26, 11.12], "O60": [10.64, 1.54, 2.95], "O61": [7.94, 6.32, 8.25], "O62": [0.75, 7.75, 4.82], "O63": [8.6, 5.58, 11.02], "O64": [6.1, 0.83, 9.55], "O65": [1.45, 7.93, 8.86], "O67": [3.64, 0.85, 3.01], "O69": [5.64, 6.11, 5.54], "O70": [6.86, 8.66, 6.06], "O71": [6.74, 2.56, 7.4], "O72": [5.28, 5.55, 8.46], "O73": [11.16, 3.34, 5.54], "O74": [2.59, 5.42, 8.56], "O75": [0.72, 10.64, 8.83], "O76": [4.11, 2.71, 8.02], "O77": [8.94, 3.35, 8.96], "O78": [7.36, 4.52, 3.24], "O79": [0.11, 0.53, 5.97], "O80": [6.91, 8.5, 9.32], "O81": [9.27, 9.56, 4.23], "O82": [2.86, 1.75, 5.46], "O83": [5.91, 10.91, 3.97], "O84": [8.95, 6.69, 5.22], "O85": [10.11, 7.34, 2.09], "O86": [5.05, 0.16, 6.61], "O87": [6.03, 6.09, 0.97], "O88": [1.22, 7.45, 0.4], "O89": [5.12, 10.43, 0.65], "Zn90": [7.9, 8.97, 7.74], "Zn91": [10.64, 7.12, 8.15], "Zn92": [1.47, 5.97, 4.31], "Zn93": [0.32, 3.32, 3.57], "Zn95": [10.25, 10.52, 7.49], "Zn96": [5.29, 7.44, 9.09], "Zn97": [3.94, 3.19, 6.2], "Zn98": [8.99, 9.12, 2.08], "Zn99": [2.03, 9.18, 5.15], "Zn100": [7.37, 6.56, 6.33], "Zn101": [7.03, 1.47, 2.93], "Zn102": [1.74, 1.58, 9.6], "Zn103": [5.11, 1.79, 0.13], "Zn104": [4.93, 9.91, 2.57], "Si105": [6.73, 7.3, 1.83]}}, {"charge": "+1", "unpaired_electrons": 1, "carriers": "some trapped elsewhere in the film", "lowest_of_the_charges_tried_at_fermi_levels": "unknown, as one charge has no reliable energy", "correction_included_in_hse06_ev": 0.89, "bonds_of_the_added_Si": "O at 1.63, O at 1.65, O at 1.66, In at 2.64 Å", "new_bonds_between_anions": ["O40–Si105 at 1.63 Å", "O48–Si105 at 1.66 Å", "O87–Si105 at 1.64 Å"], "shortest_new_or_shortened_unbridged_contacts_between_the_films_cations": ["In17–Zn99 at 2.51 Å", "In28–Zn97 at 2.75 Å"], "atoms_with_most_spin": [{"atom": "In28", "spin": 0.21, "from_the_added_atom_angstrom": 5.9, "bonds": "O at 2.08, O at 2.12, O at 2.14, O at 2.30, O at 2.34, Zn at 2.75 Å"}, {"atom": "Zn97", "spin": 0.2, "from_the_added_atom_angstrom": 6.7, "bonds": "O at 1.88, O at 1.97, O at 2.00, In at 2.75 Å"}, {"atom": "O50", "spin": 0.11, "from_the_added_atom_angstrom": 6.4, "bonds": "Ga at 1.91, Zn at 1.95, In at 2.08 Å"}], "trapped_pairs": [{"what": "a pair of electrons", "mainly_on": [{"atom": "In17", "share": 0.28, "from_the_added_atom_angstrom": 7.1, "bonds": "O at 2.12, O at 2.12, O at 2.38, O at 2.42, Zn at 2.51 Å"}, {"atom": "Zn99", "share": 0.18, "from_the_added_atom_angstrom": 6.1, "bonds": "O at 1.95, O at 2.02, O at 2.04, In at 2.51 Å"}]}], "other_minima": [{"uncorrected_energy_over_this_in_hse06_ev": -0.17, "unpaired_electrons": 1, "carriers": "some spread over the cell"}, {"uncorrected_energy_over_this_in_hse06_ev": 0.48, "unpaired_electrons": 1}], "unpaired_electrons_tried_in_either_method": [1, 3], "starts": {"HSE06": 6, "r²SCAN": 26}, "largest_force_ev_per_angstrom": 0.014, "relaxed_positions_of_atoms_that_moved_over_0.15_angstrom": {"Ga1": [5.84, 4.99, 4.14], "Ga2": [10.53, 0.3, 4.18], "Ga3": [9.54, 3.95, 10.59], "Ga4": [4.23, 0.38, 4.94], "Ga5": [3.75, 9.65, -0.32], "Ga7": [9.95, 8.27, 5.3], "Ga8": [8.08, 7.21, -1.0], "Ga9": [9.94, 4.82, 5.64], "Ga10": [1.31, 2.01, 6.2], "Ga11": [1.35, 4.54, 7.4], "Ga12": [-0.45, 6.58, 0.42], "Ga13": [7.32, 2.94, 5.64], "Ga14": [5.14, 8.27, 5.67], "Ga15": [4.88, 0.82, 8.24], "In16": [7.99, 1.54, 8.77], "In17": [2.39, 9.33, 7.57], "In18": [6.9, 4.03, 12.12], "In19": [7.06, 10.05, 10.79], "In20": [3.96, 6.42, 1.72], "In21": [1.73, 0.95, 1.98], "In22": [7.36, 10.58, 5.36], "In23": [9.68, 1.18, 0.94], "In24": [7.11, 4.4, 8.52], "In25": [11.36, 9.25, 10.28], "In26": [1.08, 8.43, 2.32], "In27": [8.71, 6.2, 3.18], "In28": [4.01, 5.73, 6.84], "In30": [4.02, 2.85, 3.11], "O31": [9.85, 7.66, 9.91], "O32": [3.24, 2.37, 10.76], "O33": [10.7, 5.46, 7.21], "O34": [7.97, 0.15, 1.78], "O35": [8.75, 3.06, 0.94], "O36": [8.1, 1.67, 4.62], "O37": [6.11, 3.55, 10.26], "O38": [8.41, 0.14, 7.29], "O39": [3.7, -0.41, 9.04], "O40": [5.37, 8.02, 2.38], "O41": [8.86, 10.9, 10.0], "O42": [10.58, 9.9, 1.17], "O43": [1.34, 2.74, 7.9], "O44": [4.24, 7.8, 7.23], "O45": [4.37, 4.88, 3.08], "O46": [3.98, 9.2, 4.6], "O47": [2.24, 9.97, 0.64], "O48": [7.59, 8.22, 0.75], "O49": [5.56, 3.26, 4.91], "O50": [2.26, 5.17, 5.85], "O51": [9.83, 8.61, 7.11], "O52": [1.23, 10.19, 3.47], "O53": [8.15, 4.51, 5.99], "O54": [5.76, 2.49, 1.89], "O55": [2.43, 7.01, 2.91], "O56": [0.24, 4.87, 0.05], "O57": [-0.39, 5.14, 3.84], "O58": [3.92, 7.72, 10.39], "O59": [3.06, 5.21, 11.15], "O60": [10.59, 1.58, 2.9], "O61": [7.92, 6.3, 8.25], "O62": [0.68, 7.88, 4.68], "O63": [8.59, 5.6, 11.0], "O64": [6.17, 0.82, 9.57], "O65": [1.47, 7.89, 8.82], "O67": [3.63, 0.79, 3.05], "O69": [5.66, 6.36, 5.37], "O70": [6.91, 8.62, 6.04], "O71": [6.8, 2.64, 7.38], "O72": [5.27, 5.51, 8.55], "O73": [11.09, 3.28, 5.47], "O74": [2.55, 5.31, 8.62], "O75": [0.83, 10.63, 8.79], "O76": [4.1, 2.48, 8.18], "O77": [8.94, 3.36, 9.0], "O78": [7.37, 4.55, 3.22], "O79": [0.23, 0.55, 5.92], "O80": [6.89, 8.5, 9.27], "O81": [9.22, 9.65, 4.21], "O82": [3.03, 1.82, 5.45], "O83": [5.92, 10.86, 3.89], "O84": [8.99, 6.74, 5.18], "O85": [10.08, 7.38, 2.05], "O86": [5.29, 0.28, 6.53], "O87": [6.02, 6.06, 1.01], "O88": [1.22, 7.46, 0.36], "O89": [5.13, 10.4, 0.62], "Zn90": [7.93, 8.99, 7.73], "Zn91": [10.63, 7.13, 8.11], "Zn92": [1.47, 6.08, 4.33], "Zn93": [0.31, 3.35, 3.52], "Zn95": [10.34, 10.55, 7.44], "Zn96": [5.24, 7.46, 8.95], "Zn97": [4.3, 3.03, 6.4], "Zn98": [8.98, 9.16, 2.08], "Zn99": [2.0, 9.27, 5.09], "Zn100": [7.47, 6.5, 6.34], "Zn101": [7.05, 1.43, 2.93], "Zn102": [1.7, 1.64, 9.56], "Zn103": [5.09, 1.76, 0.16], "Zn104": [4.89, 9.9, 2.53], "Si105": [6.73, 7.3, 1.83]}}, {"charge": "0", "unpaired_electrons": 0, "carriers": "some trapped elsewhere in the film", "lowest_of_the_charges_tried_at_fermi_levels": "unknown, as one charge has no reliable energy", "formation_energy_in_r2scan_ev": 2.96, "correction_included_in_hse06_ev": 0.75, "bonds_of_the_added_Si": "O at 1.63, O at 1.64, O at 1.66, In at 2.63 Å", "new_bonds_between_anions": ["O40–Si105 at 1.63 Å", "O48–Si105 at 1.66 Å", "O87–Si105 at 1.64 Å"], "shortest_new_or_shortened_unbridged_contacts_between_the_films_cations": ["In17–Zn99 at 2.51 Å", "In28–Zn97 at 2.53 Å"], "trapped_pairs": [{"what": "a pair of electrons", "mainly_on": [{"atom": "In17", "share": 0.27, "from_the_added_atom_angstrom": 7.1, "bonds": "O at 2.11, O at 2.12, O at 2.41, O at 2.45, Zn at 2.51 Å"}, {"atom": "Zn99", "share": 0.17, "from_the_added_atom_angstrom": 6.1, "bonds": "O at 1.96, O at 2.02, O at 2.05, In at 2.51 Å"}]}, {"what": "a pair of electrons", "mainly_on": [{"atom": "In28", "share": 0.21, "from_the_added_atom_angstrom": 5.9, "bonds": "O at 2.14, O at 2.16, O at 2.27, O at 2.41, O at 2.50, Zn at 2.53 Å"}, {"atom": "Zn97", "share": 0.19, "from_the_added_atom_angstrom": 6.7, "bonds": "O at 1.93, O at 2.04, O at 2.08, In at 2.53 Å"}, {"atom": "O50", "share": 0.11, "from_the_added_atom_angstrom": 6.5, "bonds": "Ga at 1.87, Zn at 1.89, In at 2.14 Å"}]}], "other_minima": [{"uncorrected_energy_over_this_in_hse06_ev": 0.21, "unpaired_electrons": 0}, {"uncorrected_energy_over_this_in_hse06_ev": 1.22, "unpaired_electrons": 2, "carriers": "some away from the defect"}], "unpaired_electrons_tried_in_either_method": [0, 2], "starts": {"HSE06": 4, "r²SCAN": 39}, "largest_force_ev_per_angstrom": 0.019, "relaxed_positions_of_atoms_that_moved_over_0.15_angstrom": {"Ga1": [5.87, 4.94, 4.15], "Ga2": [10.53, 0.35, 4.18], "Ga3": [9.53, 3.96, 10.58], "Ga4": [4.28, 0.39, 4.96], "Ga5": [3.75, 9.63, -0.32], "Ga7": [9.96, 8.31, 5.29], "Ga8": [8.07, 7.2, -1.03], "Ga9": [9.98, 4.82, 5.64], "Ga10": [1.36, 2.04, 6.2], "Ga11": [1.35, 4.6, 7.42], "Ga12": [-0.46, 6.59, 0.42], "Ga13": [7.36, 2.92, 5.63], "Ga14": [5.17, 8.23, 5.65], "Ga15": [4.88, 0.77, 8.23], "In16": [8.0, 1.55, 8.76], "In17": [2.43, 9.24, 7.54], "In18": [6.9, 4.02, 12.11], "In19": [7.07, 10.05, 10.79], "In20": [3.98, 6.41, 1.75], "In21": [1.75, 0.97, 1.96], "In22": [7.37, 10.58, 5.37], "In23": [9.69, 1.19, 0.93], "In24": [7.06, 4.4, 8.53], "In25": [11.37, 9.25, 10.26], "In26": [1.07, 8.46, 2.31], "In27": [8.71, 6.21, 3.19], "In28": [4.07, 5.61, 6.77], "In30": [4.05, 2.83, 3.14], "O31": [9.83, 7.66, 9.9], "O32": [3.23, 2.36, 10.78], "O33": [10.62, 5.41, 7.29], "O34": [7.98, 0.15, 1.78], "O35": [8.74, 3.06, 0.92], "O36": [8.16, 1.65, 4.62], "O37": [6.09, 3.48, 10.27], "O38": [8.45, 0.15, 7.28], "O39": [3.76, -0.52, 9.01], "O40": [5.38, 8.03, 2.37], "O41": [8.87, 10.9, 9.99], "O42": [10.58, 9.9, 1.15], "O43": [1.35, 2.78, 7.88], "O44": [4.27, 7.72, 7.19], "O45": [4.38, 4.87, 3.12], "O46": [4.0, 9.21, 4.61], "O47": [2.24, 9.98, 0.63], "O48": [7.58, 8.22, 0.73], "O49": [5.64, 3.17, 4.83], "O50": [2.11, 5.45, 5.93], "O51": [9.86, 8.63, 7.11], "O52": [1.23, 10.24, 3.45], "O53": [8.17, 4.51, 5.92], "O54": [5.77, 2.47, 1.88], "O55": [2.43, 7.05, 2.9], "O56": [0.23, 4.88, 0.08], "O57": [-0.39, 5.16, 3.83], "O58": [3.91, 7.7, 10.42], "O59": [3.07, 5.19, 11.2], "O60": [10.59, 1.61, 2.88], "O61": [7.92, 6.29, 8.23], "O62": [0.67, 7.96, 4.6], "O63": [8.58, 5.6, 10.98], "O64": [6.19, 0.79, 9.55], "O65": [1.47, 7.87, 8.82], "O67": [3.65, 0.78, 3.05], "O68": [2.04, 3.08, 2.54], "O69": [5.78, 6.4, 5.27], "O70": [6.94, 8.63, 6.05], "O71": [6.82, 2.66, 7.37], "O72": [5.28, 5.53, 8.7], "O73": [11.14, 3.3, 5.44], "O74": [2.51, 5.28, 8.7], "O75": [0.86, 10.64, 8.78], "O76": [4.09, 2.39, 8.21], "O77": [8.91, 3.38, 9.0], "O78": [7.39, 4.55, 3.19], "O79": [0.27, 0.57, 5.91], "O80": [6.89, 8.5, 9.25], "O81": [9.22, 9.68, 4.21], "O82": [3.09, 1.84, 5.45], "O83": [5.95, 10.86, 3.88], "O84": [9.03, 6.76, 5.18], "O85": [10.07, 7.4, 2.04], "O86": [5.34, 0.26, 6.53], "O87": [6.03, 6.05, 1.03], "O88": [1.2, 7.47, 0.36], "O89": [5.13, 10.4, 0.62], "Zn90": [7.95, 8.99, 7.73], "Zn91": [10.63, 7.12, 8.1], "Zn92": [1.45, 6.15, 4.31], "Zn93": [0.32, 3.38, 3.5], "Zn95": [10.39, 10.56, 7.43], "Zn96": [5.21, 7.46, 8.94], "Zn97": [4.34, 3.11, 6.44], "Zn98": [8.98, 9.16, 2.07], "Zn99": [2.01, 9.31, 5.06], "Zn100": [7.5, 6.49, 6.32], "Zn101": [7.07, 1.44, 2.94], "Zn102": [1.71, 1.66, 9.53], "Zn103": [5.11, 1.77, 0.14], "Zn104": [4.9, 9.91, 2.52], "Si105": [6.74, 7.3, 1.83]}}, {"charge": "−1", "unpaired_electrons": 1, "carriers": "some spread over the cell", "lowest_of_the_charges_tried_at_fermi_levels": "unknown, as one charge has no reliable energy", "bonds_of_the_added_Si": "O at 1.63, O at 1.65, O at 1.66, In at 2.62 Å", "new_bonds_between_anions": ["O40–Si105 at 1.63 Å", "O48–Si105 at 1.66 Å", "O87–Si105 at 1.64 Å"], "shortest_new_or_shortened_unbridged_contacts_between_the_films_cations": ["In17–Zn99 at 2.50 Å", "In28–Zn97 at 2.52 Å"], "atoms_with_most_spin": [{"atom": "In21", "spin": 0.02, "from_the_added_atom_angstrom": 6.6, "bonds": "O at 2.15, O at 2.20, O at 2.20, O at 2.21, O at 2.22, O at 2.37 Å"}], "other_minima": [{"uncorrected_energy_over_this_in_hse06_ev": 0.1, "unpaired_electrons": 1}], "unpaired_electrons_tried_in_either_method": [1], "starts": {"HSE06": 5, "r²SCAN": 31}, "largest_force_ev_per_angstrom": 0.037, "relaxed_positions_of_atoms_that_moved_over_0.15_angstrom": {"Ga1": [5.87, 4.93, 4.15], "Ga2": [10.52, 0.35, 4.18], "Ga3": [9.54, 3.95, 10.58], "Ga4": [4.28, 0.4, 4.95], "Ga5": [3.75, 9.64, -0.32], "Ga7": [9.96, 8.31, 5.3], "Ga8": [8.06, 7.2, -1.02], "Ga9": [9.97, 4.83, 5.64], "Ga10": [1.35, 2.04, 6.2], "Ga11": [1.34, 4.61, 7.42], "Ga12": [-0.46, 6.59, 0.42], "Ga13": [7.36, 2.92, 5.63], "Ga14": [5.17, 8.23, 5.64], "Ga15": [4.89, 0.77, 8.23], "In16": [8.0, 1.54, 8.77], "In17": [2.42, 9.24, 7.54], "In18": [6.91, 4.03, 12.11], "In19": [7.07, 10.05, 10.79], "In20": [3.97, 6.41, 1.75], "In21": [1.75, 0.97, 1.96], "In22": [7.37, 10.57, 5.36], "In23": [9.7, 1.18, 0.92], "In24": [7.07, 4.41, 8.53], "In25": [11.36, 9.26, 10.26], "In26": [1.07, 8.47, 2.3], "In27": [8.7, 6.22, 3.19], "In28": [4.06, 5.6, 6.76], "In30": [4.05, 2.84, 3.13], "O31": [9.83, 7.65, 9.91], "O32": [3.24, 2.36, 10.78], "O33": [10.61, 5.4, 7.3], "O34": [7.98, 0.15, 1.78], "O35": [8.75, 3.06, 0.92], "O36": [8.16, 1.65, 4.62], "O37": [6.1, 3.49, 10.27], "O38": [8.44, 0.15, 7.28], "O39": [3.77, -0.53, 9.0], "O40": [5.38, 8.04, 2.38], "O41": [8.88, 10.88, 9.99], "O42": [10.58, 9.89, 1.16], "O43": [1.34, 2.79, 7.88], "O44": [4.26, 7.71, 7.18], "O45": [4.38, 4.88, 3.12], "O46": [4.01, 9.21, 4.6], "O47": [2.24, 9.98, 0.63], "O48": [7.58, 8.21, 0.74], "O49": [5.64, 3.17, 4.83], "O50": [2.08, 5.48, 5.94], "O51": [9.86, 8.63, 7.11], "O52": [1.23, 10.25, 3.46], "O53": [8.17, 4.51, 5.93], "O54": [5.77, 2.48, 1.89], "O55": [2.43, 7.05, 2.9], "O56": [0.23, 4.88, 0.06], "O57": [-0.4, 5.16, 3.83], "O58": [3.91, 7.7, 10.42], "O59": [3.07, 5.19, 11.2], "O60": [10.58, 1.61, 2.88], "O61": [7.92, 6.3, 8.23], "O62": [0.66, 7.97, 4.6], "O63": [8.57, 5.59, 10.99], "O64": [6.19, 0.79, 9.55], "O65": [1.46, 7.86, 8.82], "O67": [3.65, 0.78, 3.06], "O68": [2.04, 3.09, 2.54], "O69": [5.78, 6.41, 5.26], "O70": [6.93, 8.63, 6.06], "O71": [6.81, 2.65, 7.37], "O72": [5.28, 5.53, 8.69], "O73": [11.14, 3.31, 5.44], "O74": [2.51, 5.28, 8.7], "O75": [0.88, 10.65, 8.78], "O76": [4.08, 2.39, 8.21], "O77": [8.92, 3.38, 8.99], "O78": [7.4, 4.55, 3.19], "O79": [0.26, 0.58, 5.92], "O80": [6.88, 8.5, 9.26], "O81": [9.22, 9.68, 4.21], "O82": [3.08, 1.84, 5.46], "O83": [5.95, 10.86, 3.88], "O84": [9.04, 6.76, 5.19], "O85": [10.08, 7.39, 2.04], "O86": [5.33, 0.26, 6.53], "O87": [6.02, 6.05, 1.04], "O88": [1.21, 7.47, 0.36], "O89": [5.13, 10.41, 0.62], "Zn90": [7.95, 9.0, 7.74], "Zn91": [10.61, 7.11, 8.11], "Zn92": [1.43, 6.15, 4.3], "Zn93": [0.32, 3.38, 3.49], "Zn95": [10.38, 10.57, 7.44], "Zn96": [5.21, 7.46, 8.93], "Zn97": [4.33, 3.12, 6.44], "Zn98": [8.98, 9.17, 2.08], "Zn99": [2.02, 9.31, 5.07], "Zn100": [7.49, 6.49, 6.32], "Zn101": [7.08, 1.45, 2.93], "Zn102": [1.72, 1.67, 9.53], "Zn103": [5.11, 1.78, 0.15], "Zn104": [4.89, 9.92, 2.52], "Si105": [6.73, 7.3, 1.84]}}, {"charge": "−2", "unpaired_electrons": 0, "carriers": "some spread over the cell", "lowest_of_the_charges_tried_at_fermi_levels": "unknown, as one charge has no reliable energy", "bonds_of_the_added_Si": "O at 1.64, O at 1.65, O at 1.65, In at 2.58 Å", "new_bonds_between_anions": ["O40–Si105 at 1.64 Å", "O48–Si105 at 1.65 Å", "O87–Si105 at 1.65 Å"], "shortest_new_or_shortened_unbridged_contacts_between_the_films_cations": ["In28–Zn97 at 2.53 Å", "In17–Zn99 at 2.53 Å"], "unpaired_electrons_tried_in_either_method": [0], "starts": {"HSE06": 2, "r²SCAN": 20}, "largest_force_ev_per_angstrom": 0.027, "relaxed_positions_of_atoms_that_moved_over_0.15_angstrom": {"Ga1": [5.87, 4.78, 4.07], "Ga2": [9.93, 1.04, 4.57], "Ga3": [10.12, 3.5, 10.48], "Ga4": [4.32, 0.64, 4.82], "Ga5": [3.67, 9.76, -0.41], "Ga7": [9.94, 8.51, 5.27], "Ga8": [8.02, 7.31, -0.95], "Ga9": [10.01, 4.55, 5.62], "Ga10": [1.19, 1.92, 6.25], "Ga11": [1.48, 4.54, 7.37], "Ga12": [-0.54, 6.57, 0.34], "Ga13": [7.37, 2.97, 5.76], "Ga14": [5.15, 8.08, 5.63], "Ga15": [4.86, 0.74, 8.24], "In16": [7.89, 1.59, 8.87], "In17": [2.3, 9.16, 7.45], "In18": [7.22, 4.06, 12.02], "In19": [6.89, 10.14, 10.92], "In20": [3.95, 6.27, 1.79], "In21": [1.74, 0.95, 2.1], "In23": [9.7, 1.07, 0.94], "In24": [7.44, 4.56, 8.6], "In25": [11.34, 9.26, 10.21], "In26": [1.05, 8.31, 2.3], "In27": [8.61, 6.31, 3.25], "In28": [4.26, 5.49, 6.94], "In29": [4.47, 3.99, -1.17], "In30": [2.94, 3.43, 3.98], "O31": [9.79, 7.75, 9.93], "O32": [3.23, 2.46, 10.9], "O33": [10.8, 5.41, 7.07], "O34": [7.99, 0.16, 1.82], "O35": [9.22, 3.25, 1.16], "O36": [8.13, 1.66, 4.69], "O37": [6.5, 3.49, 10.15], "O38": [8.38, 0.25, 7.26], "O39": [3.76, -0.61, 8.84], "O40": [5.25, 7.9, 2.44], "O41": [8.79, 10.88, 10.05], "O42": [10.66, 9.85, 1.23], "O43": [1.28, 2.76, 7.87], "O44": [4.23, 7.59, 7.15], "O45": [4.31, 4.75, 3.17], "O46": [4.11, 9.3, 4.72], "O47": [2.12, 10.52, 0.15], "O48": [7.45, 8.29, 0.82], "O49": [5.72, 3.14, 4.95], "O50": [1.94, 4.69, 5.48], "O51": [9.81, 8.68, 7.11], "O52": [2.29, 9.84, 2.98], "O53": [8.22, 4.55, 6.02], "O54": [6.14, 2.54, 1.71], "O55": [2.29, 6.74, 2.87], "O57": [-0.55, 5.06, 3.86], "O58": [3.82, 7.81, 10.35], "O59": [3.2, 5.25, 11.05], "O60": [10.61, 1.43, 2.91], "O61": [8.17, 6.46, 8.18], "O62": [0.62, 8.03, 4.51], "O63": [8.53, 5.66, 10.93], "O64": [6.18, 0.61, 9.45], "O65": [1.34, 7.79, 8.74], "O66": [0.4, 2.18, -0.08], "O67": [3.64, 1.5, 3.12], "O68": [1.58, 3.31, 2.42], "O69": [5.85, 6.33, 5.2], "O70": [6.82, 8.65, 6.19], "O71": [6.83, 2.82, 7.49], "O73": [10.61, 2.78, 5.41], "O74": [2.63, 5.35, 8.53], "O75": [0.84, 10.63, 8.66], "O76": [4.05, 2.37, 8.34], "O77": [9.12, 3.28, 9.0], "O78": [7.47, 4.53, 3.2], "O79": [0.3, 0.35, 5.8], "O80": [6.83, 8.52, 9.31], "O82": [2.95, 1.88, 5.57], "O83": [5.88, 10.82, 3.75], "O84": [9.01, 6.96, 5.14], "O85": [10.03, 7.32, 2.01], "O86": [5.34, 0.63, 6.43], "O87": [6.02, 5.98, 1.1], "O88": [1.2, 7.52, 0.32], "O89": [4.91, 10.4, 0.81], "Zn90": [7.92, 9.09, 7.81], "Zn91": [10.39, 7.04, 8.06], "Zn92": [1.2, 6.08, 4.3], "Zn93": [-0.35, 3.47, 2.76], "Zn94": [1.93, 3.91, 0.62], "Zn95": [10.29, 10.6, 7.43], "Zn96": [5.16, 7.51, 8.95], "Zn97": [4.52, 3.0, 6.58], "Zn98": [9.0, 9.21, 2.19], "Zn99": [2.07, 9.34, 4.94], "Zn100": [7.55, 6.55, 6.29], "Zn101": [6.99, 1.45, 2.93], "Zn102": [1.79, 1.55, 9.57], "Zn103": [4.5, 1.76, 1.25], "Zn104": [4.45, 9.66, 2.67], "Si105": [6.66, 7.29, 1.87]}}]}